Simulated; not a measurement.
{"formula": "TiTa2B4", "space_group": "Immm", "property": "Bader charges", "method": {"name": "r²SCAN, with Bader's analysis of the density", "program": "our DFT code", "known_error": "In our tests on over 100 crystals, our DFT code's and VASP's mean charges of an element differed by 0.01 e in the median, and by about 0.3 e at most, in perchlorates, where our DFT code's match a calculation with all the electrons."}, "notes": ["Sites are numbered by element in the order of the structure's list, and are given only where an element's atoms differ by 0.05 e or more.", "A Bader charge is not an oxidation state: in a salt it's usually smaller, and in an alloy it also counts how the atoms share the space.", "Our own script averages the atoms' charges, and gives any maximum of the density on a bond between two like atoms of a non-metal or metalloid to those atoms.", "Electrons between the atoms, as in an electride, count as an atom's unless the density has a maximum there.", "The values leave out spin–orbit coupling."], "structure": {"cell": {"a": 3.098, "b": 3.272, "c": 13.928}, "sites": [["Ti", "2a", 0, 0, 0], ["Ta", "4j", 0.5, 0, 0.1846], ["B", "4i", 0, 0, 0.4376], ["B", "4j", 0.5, 0, 0.3694]], "relaxed_in": "r²SCAN", "starting_structure": "a calculated one from the Open Quantum Materials Database"}, "values": {"mean_charges_e": {"Ti": 1.54, "Ta": 1.13, "B": -0.95}, "charges_of_unlike_sites_e": {"B1": -0.81, "B2": -1.09}, "mean_basin_volumes_Å3": {"Ti": 8.4, "Ta": 12.9, "B": 9.1}}, "ground_state": {"method": "r²SCAN", "program": "our DFT code", "energy_above_hull_meV_per_atom": 15, "magnetic_order": "none"}, "run_times": {"this_property": ["Our DFT code, r²SCAN single point with Bader charges (7 atoms, 1,296 k-points): 20 s on 4 vCPUs (AMD EPYC)."]}}